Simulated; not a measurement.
{"formula": "SrWO4", "space_group": "I4_1/a", "property": "doping limits", "method": {"name": "r²SCAN supercells of the charged native defects, at one k-point, corrected for their size, and set against HSE06's band edges", "program": "VASP 6.6.1, with our DFT code for the band edges and the permittivity, and pydefect 0.10.1 for the correction", "known_error": "Where two crystals' limits differed by 0.75 eV or more, the one with the lower value had reached the higher measured carrier density in 26 of 26 p-type pairs, mostly against three oxides, and 36 of 47 n-type ones, and in wide gaps the limits can be too hopeful by 0.7 eV or more."}, "notes": ["A limit is the Fermi level at which the first of these native defects costs nothing, and says nothing of whether a dopant dissolves or is shallow.", "The remaining notes are on the crystal's structure and ground state.", "In a wide-gap oxide of Ti, V, Nb, Ta, Mo or W, the gap in r²SCAN is typically 0 to 15% below the measured edge of absorption, by our tests."], "values": {"host_band_gap_eV": 6.05, "p_type_limit_above_valence_band_eV": 1.23, "n_type_limit_below_conduction_band_eV": null, "growth_for_these_limits": "the best for each doping"}, "structure": {"origin_choice": 2, "cell": {"a": 5.431, "c": 11.936}, "sites": [["Sr", "4a", 0, 0.25, 0.125], ["W", "4b", 0, 0.25, 0.625], ["O", "16f", 0.1411, 0.015, 0.7076]], "relaxed_in": "r²SCAN", "starting_structure": "a calculated one from the Materials Project"}, "ground_state": {"method": "r²SCAN", "program": "our DFT code", "energy_above_hull_meV_per_atom": 0, "magnetic_order": "none"}, "notes_on_the_results": {"notes": ["The limits are from vacancies of Sr, W and O; the vacancy of a whole WO₄ ion; interstitial Sr, W and O; the antisites O on Sr, O on W, Sr on O, W on O, W on Sr and Sr on W. Net charges are in brackets, with any spin. With its electrons paired, each is taken at its usual charges, or, if it has none, at growing charges of both signs, up to one that is too great for it, and beyond 4 only as far as its ions' full charges lead. Unpaired electrons are tried where one of those states has a level for them. A listed state needn't be the defect's stable one anywhere in the gap, and at a high charge may include carriers that the host traps beside it. No molecular ion was calculated as an interstitial. The supercell has 60 atoms, and its images lie 10.5 Å apart. There, at one k-point, VASP relaxed 78 defect structures with PBEsol, and then, with r²SCAN, each defect's best at each charge that it held. A relaxation stops, often at its first step in the second functional, once it is predicted to gain under 4 meV more in the first or 8 meV in the second, and that gain is counted. One that runs out of steps may have up to 50 meV left. The size correction (after Kumagai and Oba) uses a static permittivity of 7.6 to 9.2 by axis.", "Aligned by the mean electrostatic potential, HSE06's valence-band top lies 0.72 eV below r²SCAN's, and its conduction-band bottom 0.44 eV above r²SCAN's, whose gap is 4.89 eV with the supercell's settings. These values leave out spin–orbit coupling, which narrows the ground state's gap by 0.05 eV. HSE06 can make a gap this wide too narrow, and both limits too hopeful. In our tests the limits were up to 0.7 eV too hopeful in main-group oxides and nitrides, and the gaps fell shortest in salts, while those of titanates and a tantalate were about right. The chemical potentials are bounded by the crystal's competing phases, calculated in our DFT code with r²SCAN at 0 K, and by O₂ at 1000 K and 1 bar, with free energies from CODATA and the NIST-JANAF tables. Any lower form of its own formula is ignored.", "p-type limit: 1.23 eV, counted from the valence-band top into the gap. With the Fermi level there, the WO₄ vacancy (2+) costs nothing. This is in the growth that favours p-type doping most, with chemical potentials, counted from the elements at 0 K, of −6.99 eV for Sr, −5.95 eV for W and −1.10 eV for O, in equilibrium with O₂ gas at 1000 K and 1 bar and solid WO₃ from the Materials Project.", "In that growth, with the Fermi level at the valence-band top, the formation energies, in the order in which the donors would pin it, are −2.46 eV for the WO₄ vacancy (2+), −3.53 eV for W on Sr (4+), −2.08 eV for W on Sr (3+, spin 1/2), −1.30 eV for the O vacancy (2+), −3.19 eV for interstitial W (6+), −1.89 eV for interstitial W (5+, spin 1/2), 1.13 eV for W on O (5+, spin 1/2), 1.22 eV for Sr on O (3+, spin 1/2), 0.97 eV for interstitial Sr (2+), 2.65 eV for W on O (4+), 1.13 eV for the O vacancy (+, spin 1/2), 4.83 eV for W on O (3+, spin 1/2), 5.67 eV for O on W (3+, spin 3/2), 4.89 eV for Sr on O (2+), 5.09 eV for O on Sr (2+), 6.21 eV for O on W (2+), 7.31 eV for W on O (2+), 5.01 eV for interstitial Sr (+, spin 1/2), 5.13 eV for O on Sr (+, spin 1/2), 7.17 eV for O on W (+, spin 1/2), 9.25 eV for Sr on O (+, spin 1/2) and 10.70 eV for W on O (+, spin 1/2). For Sr on O (4+), W on O (6+) and W on O (8+) there is only a rough estimate from PBEsol, by which each would pin the Fermi level later. Around the WO₄ vacancy (2+), its 8 nearest Sr (at first 3.84 to 4.03 Å away) move about 0.1 Å outwards, and its 4 nearest W (at first 4.03 Å away) move about 0.05 Å inwards, counted from where the ion's middle was.", "n-type limit: not settled, since the whole cell rearranged around one form of O on W (8−, spin 1), which might pin first. The structures that did settle put it at 0.52 eV or more, counted from the conduction-band bottom into the gap. With the Fermi level at that value, the Sr vacancy (2−) and Sr on W (4−) cost nothing. This is with chemical potentials, counted from the elements at 0 K, of −3.48 eV for Sr, 0.00 eV for W and −3.47 eV for O, in equilibrium with elemental W.", "In that growth, with the Fermi level at the conduction-band bottom, the formation energies, in the order in which the acceptors would pin it, are −1.05 eV for the Sr vacancy (2−), −2.10 eV for Sr on W (4−), −0.91 eV for interstitial O (2−), −0.90 eV for the W vacancy (6−), −0.13 eV for O on Sr (4−), 1.70 eV for the W vacancy (5−, spin 1/2), 1.13 eV for Sr on W (3−, spin 1/2), 1.73 eV for O on Sr (3−, spin 1/2), 3.59 eV for O on W (6−), 5.28 eV for O on W (8−, spin 1), 5.04 eV for O on W (5−, spin 1/2), 6.62 eV for O on W (4−), 1.78 eV for interstitial O (−, spin 1/2), 4.50 eV for O on Sr (2−), 7.01 eV for Sr on O (3−, spin 1/2), 8.01 eV for O on W (3−, spin 1/2), 5.43 eV for W on O (2−), 6.68 eV for Sr on O (2−, spin 1), 5.48 eV for W on O (−, spin 1/2), 11.34 eV for O on W (2−), 7.07 eV for Sr on O (−, spin 1/2), 7.57 eV for O on Sr (−, spin 1/2) and 14.14 eV for O on W (−, spin 1/2). Around the Sr vacancy (2−), its 8 nearest O (at first 2.58 to 2.62 Å away) move about 0.2 Å outwards.", "O on Sr (4+), O on Sr (3+) and O on W (4+) are left out, since each doesn't hold that charge here, and takes electrons from the valence band or from distant atoms. The W vacancy (7−), Sr on O (4−), W on O (4−) and W on O (3−) are left out, since each doesn't hold that charge here, and gives electrons to the conduction band or to distant atoms. One of the runs for each of O on W (2+) and O on W (3+, spin 3/2) gave no usable energy, so a cheaper form may have been missed."]}, "run_times": {"this_property": ["Our DFT code, r²SCAN single point (12 atoms, 75 k-points): 4 s on 4 vCPUs (AMD EPYC).", "Our DFT code, HSE06 single point with band energies (12 atoms, 32 k-points, bands at 1 k-point): 25 s on 16 vCPUs (AMD EPYC).", "Our DFT code, r²SCAN single point with band energies (12 atoms, 128 k-points, bands at 4 k-points): 10 s on 4 vCPUs (Intel Xeon).", "Our DFT code, r²SCAN DFPT Γ-point phonons, permittivity and Born charges with their ground state (12 atoms, 75 k-points): 3.2 min on 16 vCPUs (AMD EPYC).", "pydefect, finite-size charge corrections, 125 runs: 2 to 3 s each on 4 vCPUs, summing to 4.3 min.", "Its runs, timed or not, include those on the perfect crystal, and any on an element, but not those behind its hull of competing phases."]}}